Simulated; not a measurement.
{"formula": "Cu2Mn(PO4)2", "space_group": "P1", "property": "relaxed structure and formation energy", "method": {"name": "r²SCAN+U (U = 1.7 eV on Mn)", "program": "dft", "known_error": "On oxides and halides with a U in our tests, it missed measured formation enthalpies by 0.03 eV per atom and volumes by 1% on average. Its competing phases and elements may have used any of our builds. Put on one zero, their energies agreed within 0.13 meV per atom in nine of ten, but about one magnetic run in fifty ended in another state."}, "notes": ["A learned potential took the relaxation's first steps, and DFT finished it. No distortion of lower symmetry was looked for, except any that an order of spins or orbitals brings, so the crystal may be unstable against one.", "The hull is built from a list of measured and predicted phases of these elements, in the same method. Most of those were relaxed by a learned potential and then loosely by DFT, which in a few left the potential's cell as it was.", "The energies of the metals with a U, and of O₂, F₂ and Cl₂, each have a shift that is fitted to measured formation enthalpies.", "A label such as Cu1 counts that element's sites, in the structure's order.", "The formation energy is relative to fcc Cu, Mn's fitted energy, black P (measured enthalpies usually start from red P or else from white P, which lies higher) and O₂'s fitted energy.", "Our list of phases has no other structure of this formula, so none was compared.", "r²SCAN binds monovalent Cu in oxides too weakly against divalent Cu and the metal, by about 0.1 eV for each Cu atom in our test against measurement. So it makes Cu₂O unstable against CuO and Cu, though the real one is stable.", "Its gap is called direct or indirect in the zone of the magnetic cell, which is twice as large as the crystal's primitive cell and folds its bands.", "r²SCAN+U can choose the wrong magnetic order, or give one to a crystal that really has none."], "caution": "Some of these results are doubtful; see the notes after them.", "values": {"formation_energy_eV_per_atom": -1.987, "energy_above_hull_meV_per_atom": 6, "band_gap_eV": 1.05, "gap_is_direct": false, "least_direct_gap_eV": 1.07, "density_g_per_cm3": 4.17, "volume_Å3_per_atom": 11.39, "magnetic_order": "antiferromagnetic", "kind_of_order_is_decided_in_this_method": true, "net_moment_μB_per_formula_unit": 0.0, "dimensions_of_bonding": 3, "is_polar": true, "nearest_neighbours_Å": {"P–O": 1.51, "Cu–O": 1.91, "Mn–O": 2.08}, "neighbours": {"Cu1": "5 O (4 at 1.93 to 2.02 and 1 at 2.39 Å)", "Cu2": "4 O at 1.91 to 1.98 Å [CuO₄ square]", "Mn": "6 O (5 at 2.08 to 2.20 and 1 at 2.82 Å) [2 more O at 3.17 to 3.19 Å]", "P1 and P2": "4 O at 1.51 to 1.57 Å", "O1": "1 P at 1.57 Å and 2 Cu at 1.92 and 2.02 Å", "O2": "1 P at 1.51 Å and 2 Mn at 2.11 and 2.82 Å", "O3": "1 P at 1.52 Å and 1 Cu at 1.93 Å (P–O–Cu 127°)", "O4, O5, O6 and O7": "1 P at 1.55 to 1.56 Å, 1 Cu at 1.91 to 2.01 Å and 1 Mn at 2.08 to 2.20 Å", "O8": "1 P at 1.54 Å and 2 Cu at 1.97 and 2.39 Å"}, "shortest_distances_of_other_pairs_Å": {"Mn–P": 3.06, "Cu–Cu": 3.17, "Cu–Mn": 3.19}, "lowest_mixture_of_other_formulas": [{"formula": "Cu3(PO4)2", "space_group": "P-1", "share_of_atoms": 0.5, "formation_energy_eV_per_atom": -1.758, "structure_is_from": "the Materials Project"}, {"formula": "CuMn2(PO4)2", "space_group": "P-1", "share_of_atoms": 0.5, "formation_energy_eV_per_atom": -2.227, "structure_is_from": "OQMD"}], "energy_above_that_mixture_meV_per_atom": 6}, "structure": {"cell": {"a": 4.819, "b": 5.415, "c": 6.353, "alpha": 73.41, "beta": 86.9, "gamma": 68.97}, "sites": [["Cu", "1a", 0, 0, 0], ["Cu", "1a", 0.2627, 0.2326, 0.3155], ["Mn", "1a", 0.558, 0.4954, 0.6259], ["P", "1a", 0.6332, 0.5569, 0.0986], ["P", "1a", 0.906, 0.8867, 0.5352], ["O", "1a", 0.0396, 1.0012, 0.314], ["O", "1a", 0.0947, 0.5886, 0.6459], ["O", "1a", 0.4245, 0.8414, 0.9714], ["O", "1a", 0.5009, 0.4475, 0.3187], ["O", "1a", 0.59, 0.8971, 0.4824], ["O", "1a", 0.6617, 0.3508, 0.9629], ["O", "1a", 0.8924, 0.076, 0.6811], ["O", "1a", 0.9383, 0.565, 0.1483]], "relaxed_in": "r²SCAN+U (U = 1.7 eV on Mn)", "before_relaxation": {"source": "a guess, made by putting other elements into another crystal's structure, and relaxing or resizing it with learned potentials", "space_group": "P1", "cell": {"a": 4.808, "b": 5.415, "c": 6.32, "alpha": 73.75, "beta": 87.69, "gamma": 68.63}, "sites": [["Cu", "1a", 0, 0, 0], ["Cu", "1a", 0.2702, 0.2268, 0.3123], ["Mn", "1a", 0.5657, 0.4901, 0.6218], ["P", "1a", 0.6358, 0.5592, 0.0966], ["P", "1a", 0.9133, 0.8829, 0.5347], ["O", "1a", 0.0426, 0.9974, 0.3146], ["O", "1a", 0.1078, 0.5855, 0.6467], ["O", "1a", 0.4276, 0.8466, 0.9723], ["O", "1a", 0.5063, 0.4456, 0.3154], ["O", "1a", 0.5979, 0.8894, 0.4821], ["O", "1a", 0.6627, 0.356, 0.958], ["O", "1a", 0.8953, 0.0745, 0.6803], ["O", "1a", 0.9429, 0.5626, 0.1493]]}}, "notes_on_the_results": {"notes": ["Through its 5 O, Cu1 shares an edge with 1 Mn, and corners with 2 Cu (Cu–O–Cu 107 to 122°) and 5 P. Through its 4 O, Cu2 shares corners with 2 Cu (Cu–O–Cu 107 to 122°), 2 Mn and 4 P. Through its 6 O, Mn shares edges with 1 Cu and 1 P, and corners with 2 Cu, 2 Mn (Mn–O–Mn 155°) and 4 P. Through its 4 O, P1 shares corners with 5 Cu and 2 Mn. Through its 4 O, P2 shares an edge with 1 Mn, and corners with 4 Cu and 2 Mn.", "The relaxed crystal is itself among the listed phases, one built by analogy with a form of Cu₂MgP₂O₈.", "Occupations of the d shells' natural orbitals, out of 1 for each spin, with U = 1.7 eV on Mn: Mn, majority 1.00 × 2, 0.99 × 2, 0.97 and minority 0.09, 0.06, 0.03 × 3.", "The crystal has moments on Cu, which has no U, and in our tests on such compounds the gap in r²SCAN+U was typically a third of HSE06's."]}, "run_times": {"relaxation_and_ground_state": ["The learned potential PET-OMat, first guess at the structure, which DFT may not use (13 atoms): 13 s on 4 vCPUs (AMD EPYC).", "r²SCAN+U single point, 2 runs (13 atoms, 75 k-points, spin-polarised): 29 to 30 s each on 4 vCPUs (AMD EPYC).", "r²SCAN+U single point, 23 runs (spin-polarised): from 12 s (13 atoms, 120 k-points, light settings) to 66 s (13 atoms, 280 k-points) on 16 vCPUs, summing to 10 min.", "r²SCAN+U search for the lowest filling of the orbitals (13 atoms, 18 k-points, spin-polarised, light settings): 32 s on 4 vCPUs (AMD EPYC).", "r²SCAN+U relaxation, 3 runs (spin-polarised, 6 steps): from 27 s (13 atoms, 120 k-points) to 38 s (26 atoms, 40 k-points) on 16 vCPUs (AMD EPYC), summing to 98 s.", "r²SCAN+U single point with band energies, 2 runs (26 atoms, 160 k-points, spin-polarised): 1.7 min (bands at 68 k-points) and 2.0 min (bands at 158 k-points) on 16 vCPUs (AMD EPYC).", "Together these used 4.2 vCPU-hours."]}}